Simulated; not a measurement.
{"formula": "Ca2ScGaO", "space_group": "P4/mmm", "property": "optical response and colour of a metal", "method": {"name": "r²SCAN", "program": "dft", "known_error": "In our tests on 21 metals, its reflectance near 633 nm missed the measured one by 4 percentage points in the median, but by 19 to 28 in copper, TiN and AuAl₂, and in an earlier test by 38 in VN."}, "notes": ["The spectrum is that of independent particles, without local fields or spin–orbit coupling. The free electrons' damping isn't calculated, but taken as 0.1 eV. The transitions between bands are smeared by 0.1 eV, and their lifetimes, which would smooth peaks and dips, are left out.", "A reflectance is a flat surface's at normal incidence, and the colour is that of its mirror reflection in daylight. They and ε are means over polarisations. The film is free-standing and has that mean ε, and the sunlight is AM1.5G. The sphere is far smaller than the wavelength, and a value for a range is a mean over photon energy."], "caution": "Some of these results are doubtful; see the notes after them.", "values": {"unscreened_plasma_energy_of_free_electrons_eV": null, "polarisation_of_plasmon_and_onset": "none, as they are those of the mean ε", "lowest_plasmon_eV": null, "interband_onset_eV": null, "reflectance_percent": {"450 nm": 43, "550 nm": 50, "633 nm": 55, "650 nm": 54}, "permittivity_at_633_nm": {"ε1": 0.65, "ε2": 21}, "interband_ε2": {"0.5 eV": 22, "0.75 eV": 20, "1 eV": 18, "1.25 eV": 19, "1.5 eV": 20, "2 eV": 20, "3 eV": 9.1, "5 eV": 5.1}, "colour_CIELAB": {"L*": 76, "a*": 1, "b*": 8, "C*": 8}, "sunlight_absorbed_by_an_opaque_piece_percent": 52, "daylight_through_a_10_nm_film_percent": 29, "width_of_hyperbolic_range_eV": 0.0, "absorption_of_a_small_sphere_in_water_um2_per_um3": {"400 to 700 nm": 21, "700 to 1350 nm": 4.7}, "mean_interband_ε2_from_800_to_2500_nm": 19}, "structure": {"cell": {"a": 4.669, "c": 4.493}, "sites": [["Ca", "2e", 0, 0.5, 0.5], ["Sc", "1a", 0, 0, 0], ["Ga", "1c", 0.5, 0.5, 0], ["O", "1b", 0, 0, 0.5]], "relaxed_in": "r²SCAN", "starting_structure": "a calculated one from the Alexandria database"}, "ground_state": {"method": "r²SCAN", "program": "dft", "energy_above_hull_meV_per_atom": 81, "magnetic_order": "none"}, "notes_on_the_results": {"notes": ["In this method it is a semimetal, whose few free carriers depend on how the Fermi level is smeared. Their plasma energy comes out about 0.9 eV (1.0 across c and 0.7 along c), which is too rough to count as a value, and the plasmon gets none either.", "Up to 8 eV, the mean ε₂ of the transitions between bands has a local peak of 22 at 1.8 eV. It is already over 1 at 0.3 eV, the lowest energy that is looked at, so no onset is given.", "At 633 nm, by axis, ε is 2.8 + 24i across c and −3.7 + 14i along c.", "The absorption of a small sphere of it in water has no strong, clear peak between 0.5 and 5 eV, but rises to 87 μm² per μm³ by 5 eV. The sphere's plasmon needs ε₁ near −3.5 and a small ε₂.", "From 2.19 eV to 5.61 eV, ε₁ is negative for one polarisation and positive for another, and that is the widest of several such stretches. But to count as hyperbolic it has to be larger in size than ε₂ in both, and no such range is 0.05 eV wide. Within that stretch it comes nearest at 3.96 eV, where ε is −3.5 + 5.5i across c and 2.7 + 2.7i along c.", "The remaining notes are on the crystal's structure and ground state.", "The ground state's bands, in r²SCAN, touch or overlap only slightly, and that functional can close a real gap."]}, "run_times": {"this_property": ["r²SCAN single point with independent-particle optics (5 atoms, 588 k-points, 294-point k-mesh for the optics, 70 bands, k·p interpolation between the k-points): 52 s on 4 vCPUs (Intel Xeon)."]}}